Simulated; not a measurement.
{"formula": "Mn6O7F5", "space_group": "Cm", "property": "magnetic ground state among collinear orders", "method": {"name": "r²SCAN+U (U = 1.7 eV on Mn)", "program": "dft", "known_error": "On oxides and halides with a U in our tests, it told rightly whether a magnet has a net moment or is an antiferromagnet in 158 of 184, missed measured ordered moments by 0.3 μB on average, and gave an order to 10 of 11 that really have none. Its competing phases and elements may have used any of our builds. Put on one zero, their energies agreed within 0.13 meV per atom in nine of ten, but about one magnetic run in fifty ended in another state."}, "notes": ["The moments are spins alone, and a site's is that within a sphere whose radius is about 0.4 of its atom's shortest bond.", "A label such as Mn1 counts that element's sites, in the structure's order.", "In our tests on oxides, the gap in r²SCAN with a U missed measured ones by 0.5 eV on average, and was about as often too wide as too narrow."], "caution": "Some of these results are doubtful; see the notes after them.", "values": {"magnetic_order": "antiferromagnetic", "kind_of_order_is_decided_in_this_method": true, "net_moment_μB_per_formula_unit": 0.0, "site_moments_μB": {"Mn1": [3.31, -3.31], "Mn2": [3.32, -3.32], "Mn3": [3.34, -3.34], "Mn4": [3.32, -3.32], "Mn5": [3.29, -3.29], "Mn6": [2.57, -2.57]}, "list_of_orders": [{"order": "the ground state's order (spins opposed in all of the Mn2–Mn5 pairs at 2.96 Å, all of the Mn2–Mn3 pairs at 2.99 Å, all of the Mn3–Mn5 pairs at 2.99 Å, none of the Mn1–Mn6 pairs at 3.02 Å, half of the Mn2–Mn6 pairs at 3.40 Å, half of the Mn4–Mn5 pairs at 3.45 Å, half of the Mn3–Mn6 pairs at 3.46 Å and all of the Mn2–Mn6 pairs at 3.90 Å)", "energy_meV_per_magnetic_atom": -26}, {"order": "spins opposed in all of the Mn2–Mn5 pairs at 2.96 Å, all of the Mn2–Mn3 pairs at 2.99 Å, all of the Mn3–Mn5 pairs at 2.99 Å, all of the Mn1–Mn6 pairs at 3.02 Å, half of the Mn2–Mn6 pairs at 3.40 Å, half of the Mn4–Mn5 pairs at 3.45 Å, half of the Mn3–Mn6 pairs at 3.46 Å and all of the Mn2–Mn6 pairs at 3.90 Å", "energy_meV_per_magnetic_atom": -22}, {"order": "spins opposed in all of the Mn2–Mn5 pairs at 2.96 Å, all of the Mn2–Mn3 pairs at 2.99 Å, all of the Mn3–Mn5 pairs at 2.99 Å, none of the Mn1–Mn6 pairs at 3.02 Å, all of the Mn2–Mn6 pairs at 3.40 Å, none of the Mn4–Mn5 pairs at 3.45 Å, none of the Mn3–Mn6 pairs at 3.46 Å and all of the Mn2–Mn6 pairs at 3.90 Å", "energy_meV_per_magnetic_atom": -20}, {"order": "parallel spins", "energy_meV_per_magnetic_atom": 0}]}, "structure": {"cell": {"a": 9.178, "b": 6.163, "c": 7.886, "beta": 117.65}, "sites": [["Mn", "2a", 0, 0, 0], ["Mn", "2a", 0.0094, 0, 0.4871], ["Mn", "2a", 0.3375, 0, 0.8335], ["Mn", "2a", 0.3496, 0, 0.3227], ["Mn", "2a", 0.666, 0, 0.1793], ["Mn", "2a", 0.6683, 0, 0.6482], ["O", "2a", 0.575, 0, 0.3909], ["O", "4b", 0.0007, 0.3025, 0.0052], ["O", "4b", 0.1734, 0.1976, 0.6608], ["O", "4b", 0.3427, 0.3048, 0.3227], ["F", "2a", 0.127, 0, 0.2973], ["F", "2a", 0.2174, 0, 0.0184], ["F", "2a", 0.4627, 0, 0.6389], ["F", "2a", 0.7684, 0, 0.9317], ["F", "2a", 0.885, 0, 0.6891]], "relaxed_in": "r²SCAN+U (U = 1.7 eV on Mn)", "starting_structure": "a calculated one from the Materials Project"}, "ground_state": {"method": "r²SCAN+U", "program": "dft", "energy_above_hull_meV_per_atom": 27}, "notes_on_the_results": {"notes": ["By their coarse meshes of k-points, the list's energies can be several meV off.", "Spins are parallel out to 2.86 Å, and opposed in all of the Mn2–Mn5 pairs at 2.95 Å and in all of the Mn2–Mn3 pairs at 2.98 Å. The pairs that F bridges at over 140° are Mn–F–Mn at 3.88 Å (140°), all parallel; and Mn–F–Mn at 3.93 Å (142°), all opposed.", "This is the lowest state found from 52 collinear starts. The list's distances and energies, per Mn, are from rougher runs with fewer k-points, on the structure relaxed from parallel spins. With the two compared states relaxed and with the full k-points, this state lies 28 meV per Mn below parallel spins. The list leaves out further states, from −19.6 up.", "The electrons with a U may settle in several states, and this is the lowest that a search found in this cell."]}}